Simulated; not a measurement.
{"formula": "C10H12BN3O2", "space_group": "Pc", "property": "Bader charges", "method": {"name": "r²SCAN+rVV10, with Bader's analysis of the density", "program": "our DFT code", "known_error": "In our tests on over 100 crystals, our DFT code's and VASP's mean charges of an element differed by 0.01 e in the median, and by about 0.3 e at most, in perchlorates, where our DFT code's match a calculation with all the electrons."}, "notes": ["Sites are numbered by element in the order of the structure's list, and are given only where an element's atoms differ by 0.05 e or more.", "A Bader charge is not an oxidation state: in a salt it's usually smaller, and in an alloy it also counts how the atoms share the space.", "Our own script averages the atoms' charges, and gives any maximum of the density on a bond between two like atoms of a non-metal or metalloid to those atoms.", "The remaining notes are on the crystal's structure and ground state.", "In a crystal of molecules, the gap in r²SCAN+rVV10 was typically 35 to 45% narrower than by G₀W₀ in our tests."], "structure": {"cell": {"a": 8.449, "b": 5.845, "c": 10.11, "beta": 105.49}, "sites": [["C", "2a", 0, 0.0589, 0], ["C", "2a", 0.0123, 0.4236, 0.1327], ["C", "2a", 0.3885, 0.0991, 0.2255], ["C", "2a", 0.4521, 0.2966, 0.3217], ["C", "2a", 0.6695, 0.4131, 0.0842], ["C", "2a", 0.7472, 0.2469, 0.0264], ["C", "2a", 0.761, 0.4169, 0.6673], ["C", "2a", 0.9, 0.1065, 0.399], ["C", "2a", 0.9188, 0.2481, 0.0517], ["C", "2a", 0.9309, 0.4126, 0.6903], ["H", "2a", 0.2213, 0.292, 0.5359], ["H", "2a", 0.2754, 0.4992, 0.3674], ["H", "2a", 0.3827, 0.3627, 0.7749], ["H", "2a", 0.4672, 0.2403, 0.4273], ["H", "2a", 0.5712, 0.3536, 0.3117], ["H", "2a", 0.5367, 0.4121, 0.0642], ["H", "2a", 0.6737, 0.1169, 0.9617], ["H", "2a", 0.6981, 0.288, 0.7116], ["H", "2a", 0.8156, 0.1996, 0.4446], ["H", "2a", 0.8258, 0.0198, 0.3077], ["H", "2a", 0.9792, 0.2306, 0.3683], ["H", "2a", 1.0015, 0.2779, 0.7537], ["B", "2a", 0.2023, 0.4182, 0.1406], ["O", "2a", 0.2472, 0.4557, 0.5329], ["O", "2a", 0.4565, 0.0896, 0.7364], ["N", "2a", 0.156, 0.0116, 0.0433], ["N", "2a", 0.2487, 0.1651, 0.1349], ["N", "2a", 0.3283, 0.4834, 0.2864]], "relaxed_in": "r²SCAN+rVV10", "starting_structure": "a measured one from the Crystallography Open Database"}, "values": {"mean_charges_e": {"C": 0.16, "H": 0.18, "B": 2.26, "O": -1.35, "N": -1.1}, "charges_of_unlike_sites_e": {"C1": 0.64, "C2": -0.56, "C3": 1.52, "C4": 0.27, "C5": -0.06, "C6": -0.06, "C7": -0.07, "C8": -0.03, "C9": -0.04, "C10": -0.05, "H1": 0.61, "H2": 0.5, "H3": 0.5, "H4": 0.09, "H5": 0.08, "H6": 0.06, "H7": 0.07, "H8": 0.08, "H9": 0.04, "H10": 0.04, "H11": 0.06, "H12": 0.03, "O1": -1.43, "O2": -1.26, "N1": -0.83, "N2": -1.12, "N3": -1.35}, "mean_basin_volumes_Å3": {"C": 9.8, "H": 5.2, "B": 1.6, "O": 17.4, "N": 13.0}}, "ground_state": {"method": "r²SCAN+rVV10", "program": "our DFT code", "energy_above_hull_meV_per_atom": 203, "magnetic_order": "none"}, "notes_on_the_results": {"notes": ["The basins leave out 2% of the cell, where the density is under 0.001 electrons per bohr³."]}, "run_times": {"this_property": ["Our DFT code, r²SCAN+rVV10 single point with Bader charges (56 atoms, 80 k-points): 38 s on 16 vCPUs (AMD EPYC)."]}}